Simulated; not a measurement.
{"formula": "RbYbInSe3", "space_group": "Cmcm", "property": "Bader charges", "method": {"name": "r²SCAN+rVV10, with Bader's analysis of the density", "program": "our DFT code", "known_error": "In our tests on over 100 crystals, our DFT code's and VASP's mean charges of an element differed by 0.01 e in the median, and by about 0.3 e at most, in perchlorates, where our DFT code's match a calculation with all the electrons."}, "notes": ["A Bader charge is not an oxidation state: in a salt it's usually smaller, and in an alloy it also counts how the atoms share the space.", "Our own script averages the atoms' charges, and gives any maximum of the density on a bond between two like atoms of a non-metal or metalloid to those atoms.", "Electrons between the atoms, as in an electride, count as an atom's unless the density has a maximum there.", "The values leave out spin–orbit coupling.", "The remaining notes are on the crystal's structure and ground state.", "r²SCAN binds trivalent Yb too weakly, by about 0.6 eV for each Yb atom beyond its usual error, and divalent YbCl₂ by 0.4, in our tests against measurement."], "caution": "The crystal's structure or ground state is in some doubt; see the notes after the results.", "structure": {"cell": {"a": 4.312, "b": 15.208, "c": 11.165}, "sites": [["Rb", "4c", 0, 0.2538, 0.25], ["Yb", "4a", 0, 0, 0], ["In", "4c", 0, 0.5369, 0.25], ["Se", "4c", 0, 0.933, 0.25], ["Se", "8f", 0, 0.3735, 0.5566]], "relaxed_in": "r²SCAN+rVV10", "starting_structure": "a calculated one from the Open Quantum Materials Database"}, "values": {"mean_charges_e": {"Rb": 0.82, "Yb": 1.55, "In": 0.96, "Se": -1.11}, "mean_basin_volumes_Å3": {"Rb": 29.1, "Yb": 16.7, "In": 20.1, "Se": 39.0}}, "ground_state": {"method": "r²SCAN+rVV10", "program": "our DFT code", "energy_above_hull_meV_per_atom": 65, "magnetic_order": "ferromagnetic", "kind_of_order_is_decided_in_this_method": false}, "notes_on_the_results": {"notes": ["The remaining notes are on the crystal's structure and ground state.", "The magnetic order is undecided, since no order with opposed spins was tried. DFT often gives a metal weak moments that the real one lacks, so this one's may not be real.", "r²SCAN puts ytterbium's filled 4f states too high, which often closes a gap, and then makes its magnetic order unreliable. In that functional the crystal's electrons nearly fill whole bands, so the real one may well be a semiconductor.", "Spin–orbit coupling takes the ground state's density of states at the Fermi level from 0.53 to 1.80 per eV per atom. So large a change may come from a sharp peak, and is then unreliable.", "Its moment on Yb probably comes from its 4f states lying too high, since divalent Yb has none."]}, "run_times": {"this_property": ["Our DFT code, r²SCAN+rVV10 single point with Bader charges (12 atoms, 288 k-points, spin-polarised): 2.7 min on 16 vCPUs (Intel Xeon)."]}}